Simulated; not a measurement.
{"material": "amorphous Hf₅₆La₃₀Si₁₄ oxide", "family": "amorphous high-κ oxides", "design": {"base": "Hf", "second": "La", "second_percent": 30, "third": "Si", "third_percent": 14, "fourth": null, "fourth_percent": 0, "nitrogen": 0}, "nominal_atomic_percent": {"Hf": 19.65, "La": 10.53, "O": 64.91, "Si": 4.91}, "method": "One cell of this glass, which learned potentials quenched from the melt and DFT then relaxed. One cell's values scatter about the glass's. Springs kept the hot anions from pairing. So fast a quench leaves more disorder than a real glass has, and the composition may really crystallise or unmix. VASP then calculated the cells in r²SCAN+rVV10 at one k-point, without spin. A cell counts as relaxed if no force is over 0.15 eV/Å. A learned potential proposes how the ions follow a strain or a field, and directions in which it slides are pinned. That can leave one cell's modulus a fifth too high. The moduli are Voigt's averages, an upper bound. Neighbours are counted within 1.32 times the cation's usual distance to its three nearest anions, and their means are over the cations. The mean bond length averages each kind of bond's median. The formation energy is from the elements' crystals and molecules, whose runs had their own cutoff and k-meshes, with no correction. The electrons' responses are plain r²SCAN's. The spectrum is of independent electrons on a finer mesh, with the empty bands raised by HSE06's shift. Tauc's line is fitted where α is 30,000 to 200,000 per cm, and no gap is given where it ends well below the cells' lowest transitions. The index is at 633 nm, from ε∞ in a finite field, with that spectrum's dispersion.", "check_against_measurements": {"summary": "Against measurements on dense films and bulk glasses of oxides and oxynitrides, this method's mean error, and its root-mean-square error in a change, were: density 1% low and 5% (45 cases); Young's modulus 18% low and 21% (29 cases); index 1% high and 3% (34 cases); dielectric constant κ 3% low and 37% (76 cases); Tauc gap 13% low and 23% (31 cases, and 1 with no value). Over amorphous materials of all sorts, they were 1% high and 2% for 50 bond lengths, and 1% high and 13% for 53 coordination numbers. No formation energy or thermal conductivity was compared.", "properties": {"density": {"bar": "met", "least_change_taken_as_resolved": "12%"}, "Young's modulus": {"bar": "missed, with an error in a change of 21% (23% among films), against a bar of 11% and 64% for predicting no change", "least_change_taken_as_resolved": "26%"}, "refractive index": {"bar": "missed, with an error in a change of 4.1% among films, against a bar of 3.5% and 19% for predicting no change", "least_change_taken_as_resolved": "7%"}, "dielectric constant κ": {"bar": "missed, with an error in a change of 37% (45% among films), against a bar of 15% and 90% for predicting no change", "least_change_taken_as_resolved": "57%"}, "Tauc gap": {"bar": "missed, with an error in a change of 23%, against a bar of 9% and 39% for predicting no change", "least_change_taken_as_resolved": "26%"}, "mean bond length": {"bar": "missed, with an error in a change of 2.7% among films, against a bar of 2% and 22% for predicting no change", "least_change_taken_as_resolved": "4%"}, "mean coordination number": {"bar": "missed, with an error in a change of 13% (15% among films), against a bar of 10% and 69% for predicting no change", "least_change_taken_as_resolved": "17%"}}}, "known_limit": "In the comparison with measurements, five of nine films with much La or Zr had a calculated κ of 1.6 to 1.8 times the measured one, though two of LaLuO₃ had a third too little. So a rise in κ that comes from adding either may not be real.", "atoms_in_the_cell": {"Hf": 20, "La": 10, "O": 65, "Si": 5}, "density_g_per_cm3": 7.452, "youngs_modulus_gpa": 107.668, "mean_coordination": 6.257, "mean_bond_length_angstrom": 2.19, "formation_energy_ev_per_atom": -3.643, "bulk_modulus_gpa": 111.032, "shear_modulus_gpa": 40.223, "failures": [], "structure_from_the_learned_potential": {"cubic_cell_side_angstrom": 11.121, "positions_angstrom": {"Hf": [[1.1, 1.651, 7.619], [10.45, 9.139, 3.196], [9.489, 0.532, 8.928], [1.936, 11.102, 4.329], [3.996, 10.243, 6.707], [6.411, 1.648, 0.704], [3.918, 10.516, 1.084], [10.694, 5.423, 2.742], [9.65, 0.58, 5.289], [0.059, 9.113, 6.388], [8.465, 9.7, 0.809], [6.889, 1.355, 7.254], [6.603, 6.714, 10.12], [9.519, 6.35, 6.262], [3.843, 5.54, 0.352], [2.699, 2.387, 2.029], [9.113, 3.798, 8.263], [5.946, 9.698, 9.193], [1.974, 9.835, 9.0], [7.898, 9.157, 6.763]], "La": [[6.346, 0.358, 3.959], [1.21, 7.603, 0.569], [2.368, 6.722, 4.245], [0.835, 3.929, 10.519], [3.819, 1.667, 9.637], [1.677, 6.183, 7.873], [8.105, 3.519, 4.634], [9.857, 1.583, 1.862], [3.961, 3.299, 5.842], [7.068, 7.004, 3.519]], "O": [[3.565, 9.568, 4.59], [6.157, 4.77, 4.009], [9.572, 9.494, 5.037], [10.877, 0.046, 3.373], [3.059, 3.541, 0.368], [7.502, 0.202, 1.589], [2.044, 9.247, 6.956], [1.812, 2.135, 3.929], [0.807, 2.515, 1.323], [7.792, 5.773, 0.441], [0.596, 0.473, 5.896], [10.605, 2.351, 8.674], [3.067, 5.485, 6.059], [4.978, 7.24, 11.082], [5.38, 4.795, 1.484], [3.939, 3.483, 3.333], [5.03, 5.22, 9.591], [3.514, 0.754, 5.482], [0.416, 0.026, 8.886], [7.25, 8.684, 10.796], [9.757, 10.55, 7.184], [9.293, 5.789, 4.208], [7.628, 10.586, 8.458], [10.419, 2.708, 4.318], [9.313, 0.109, 10.827], [9.261, 4.177, 1.989], [7.965, 2.846, 0.505], [4.734, 7.413, 3.698], [9.596, 4.219, 10.309], [1.018, 4.626, 3.91], [7.37, 4.759, 9.073], [7.997, 2.049, 8.82], [10.587, 5.21, 7.811], [0.363, 7.075, 5.946], [5.503, 10.93, 10.807], [2.69, 6.153, 1.84], [8.413, 8.801, 2.662], [6.164, 2.158, 5.514], [6.272, 2.531, 2.601], [2.206, 2.987, 8.667], [5.491, 3.166, 7.798], [8.366, 4.724, 6.606], [1.265, 3.182, 6.188], [4.013, 9.323, 8.675], [1.005, 9.24, 4.493], [9.595, 8.049, 7.366], [7.78, 7.453, 5.624], [2.716, 0.461, 7.955], [2.227, 5.835, 10.176], [6.741, 7.924, 8.475], [10.459, 9.264, 1.158], [2.653, 0.324, 2.442], [8.45, 1.252, 3.789], [8.934, 2.093, 6.514], [4.367, 1.428, 1.149], [0.015, 5.688, 0.84], [1.063, 8.136, 9.302], [5.785, 9.448, 6.438], [7.639, 11.048, 5.847], [0.223, 7.307, 2.942], [5.76, 2.806, 10.268], [2.609, 10.584, 10.766], [3.065, 8.856, 2.08], [5.276, 0.385, 8.0], [5.329, 9.793, 2.553]], "Si": [[4.204, 8.854, 3.267], [8.596, 4.363, 0.462], [0.792, 3.166, 4.648], [5.955, 3.969, 9.133], [5.428, 3.942, 2.819]]}}, "structure_relaxed_by_dft": {"cubic_cell_side_angstrom": 11.101, "positions_angstrom": {"Hf": [[1.1, 1.635, 7.601], [10.426, 9.116, 3.204], [9.462, 0.518, 8.915], [1.94, 11.072, 4.302], [3.99, 10.209, 6.683], [6.401, 1.639, 0.704], [3.91, 10.497, 1.065], [10.679, 5.394, 2.746], [9.626, 0.585, 5.266], [0.065, 9.131, 6.389], [8.438, 9.671, 0.819], [6.884, 1.361, 7.232], [6.606, 6.704, 10.093], [9.506, 6.345, 6.265], [3.834, 5.553, 0.354], [2.687, 2.38, 2.008], [9.103, 3.795, 8.261], [5.942, 9.674, 9.164], [1.98, 9.825, 8.99], [7.895, 9.14, 6.757]], "La": [[6.314, 0.383, 3.949], [1.166, 7.593, 0.567], [2.343, 6.752, 4.239], [0.847, 3.935, 10.49], [3.843, 1.65, 9.599], [1.689, 6.207, 7.859], [8.092, 3.514, 4.624], [9.837, 1.555, 1.835], [3.973, 3.335, 5.836], [7.046, 6.978, 3.519]], "O": [[3.548, 9.521, 4.573], [6.117, 4.76, 4.028], [9.556, 9.477, 5.037], [10.852, 0.043, 3.375], [3.063, 3.547, 0.366], [7.486, 0.188, 1.591], [2.06, 9.197, 6.946], [1.8, 2.099, 3.9], [0.786, 2.522, 1.308], [7.786, 5.767, 0.453], [0.594, 0.42, 5.892], [10.582, 2.325, 8.65], [3.059, 5.489, 6.046], [4.976, 7.257, 11.061], [5.376, 4.815, 1.487], [3.915, 3.475, 3.315], [5.019, 5.231, 9.579], [3.536, 0.74, 5.439], [0.398, 11.091, 8.827], [7.252, 8.655, 10.762], [9.716, 10.545, 7.16], [9.29, 5.754, 4.225], [7.618, 10.586, 8.442], [10.402, 2.672, 4.361], [9.298, 0.105, 10.821], [9.229, 4.155, 2.017], [7.961, 2.824, 0.505], [4.731, 7.39, 3.667], [9.579, 4.193, 10.301], [1.031, 4.598, 3.9], [7.364, 4.766, 9.06], [7.978, 2.055, 8.813], [10.584, 5.206, 7.819], [0.358, 7.08, 5.942], [5.499, 10.915, 10.775], [2.672, 6.156, 1.842], [8.386, 8.774, 2.673], [6.149, 2.177, 5.502], [6.261, 2.542, 2.59], [2.205, 2.963, 8.652], [5.47, 3.154, 7.806], [8.35, 4.718, 6.61], [1.303, 3.139, 6.17], [4.011, 9.31, 8.667], [1.01, 9.212, 4.479], [9.584, 8.053, 7.374], [7.787, 7.444, 5.61], [2.708, 0.445, 7.917], [2.224, 5.851, 10.165], [6.761, 7.91, 8.449], [10.433, 9.254, 1.171], [2.64, 0.315, 2.416], [8.433, 1.262, 3.768], [8.884, 2.079, 6.503], [4.361, 1.424, 1.145], [11.082, 5.672, 0.839], [1.051, 8.138, 9.303], [5.78, 9.412, 6.446], [7.61, 11.024, 5.819], [0.197, 7.282, 2.947], [5.753, 2.825, 10.275], [2.605, 10.629, 10.726], [3.049, 8.839, 2.054], [5.267, 0.376, 7.965], [5.321, 9.785, 2.543]], "Si": [[4.197, 8.832, 3.237], [8.582, 4.348, 0.481], [0.805, 3.141, 4.637], [5.945, 3.976, 9.131], [5.407, 3.944, 2.814]]}}, "run_times": ["melt and quench on the learned potential PET-MAD-S 1.6 (with VASP's single points, to correct its pressure), 6 runs (97 to 102 atoms): 4,746 to 8,978 s each on 4 vCPUs (Intel Xeon).", "r²SCAN+rVV10 relaxation in VASP, 6 runs (97 to 102 atoms): 597 to 1,633 s each on 16 vCPUs (AMD EPYC, Intel Xeon).", "r²SCAN response to a field in VASP, 4 runs (97 to 102 atoms): 1,773 to 4,221 s each on 16 vCPUs (AMD EPYC, Intel Xeon).", "r²SCAN+rVV10 force constants in VASP, 4 runs (97 to 102 atoms): 975 to 2,017 s each on 16 vCPUs (AMD EPYC).", "r²SCAN+rVV10 elastic constants in VASP, 6 runs (97 to 102 atoms): 1,821 to 9,295 s each on 16 vCPUs (AMD EPYC, Intel Xeon).", "HSE06 levels in VASP, 4 runs (97 to 102 atoms): 374 to 515 s each on 16 vCPUs (AMD EPYC, Intel Xeon).", "r²SCAN optical spectrum in VASP, 4 runs (97 to 102 atoms): 1,276 to 1,718 s each on 16 vCPUs (AMD EPYC)."]}